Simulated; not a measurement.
{"formula": "K2Pd3Ag", "space_group": "R-3m", "property": "electric field gradients and quadrupole couplings", "method": {"name": "r²SCAN", "program": "our DFT code", "known_error": "In our tests on 74 crystals, 83 quadrupole couplings of various elements lay typically 10% from the measured ones, and within 25% four times in five, though small ones can be far off."}, "notes": ["The gradients are for atoms at rest. Vzz is the tensor's principal value of largest size. A coupling is the size of eQVzz/h, for the isotope's tabulated quadrupole moment Q (Stone, IAEA, INDC(NDS)-0833, 2021).", "The gradient at Pd is what is left of large parts that cancel. In our repeats of gradients over 0.3 × 10²¹ V/m² that passed our other checks, our DFT code's and VASP's sizes differed by over a quarter at 3 of 36 sites of Pd and 12 of 55 of Pt."], "caution": "Some of these results are doubtful; see the notes after them.", "structure": {"cell": {"a": 5.571, "c": 13.906}, "sites": [["K", "6c", 0, 0, 0.3759], ["Pd", "9d", 0.5, 0, 0.5], ["Ag", "3a", 0, 0, 0]], "relaxed_in": "r²SCAN", "starting_structure": "a calculated one from the Alexandria database"}, "values": {"sites": {"K": {"Vzz_1e21_V_per_m2": -0.33, "asymmetry": 0.0, "Vzz_axis": "along c (towards a neighbouring K)", "isotope": "39K", "quadrupole_coupling_size_MHz": 0.479, "highest_NQR_line_MHz": 0.24}, "Pd": {"Vzz_1e21_V_per_m2": -7.07, "asymmetry": 0.73, "isotope": "105Pd", "quadrupole_coupling_size_MHz": 113, "highest_NQR_line_MHz": 31.2}, "Ag": {"Vzz_1e21_V_per_m2": -14.1, "asymmetry": 0.0}}}, "ground_state": {"method": "r²SCAN", "program": "our DFT code", "energy_above_hull_meV_per_atom": 0, "magnetic_order": "none"}, "notes_on_the_results": {"notes": ["At Pd and Ag, a coarser mesh of k-points may change the gradient by up to a quarter, or by 0.04 × 10²¹ V/m² where it is small."]}, "run_times": {"this_property": ["Our DFT code, r²SCAN single point with electric field gradients (6 atoms, 15×15×15 k-mesh): 15 s on 16 vCPUs (Intel Xeon).", "Our DFT code, r²SCAN single point with electric field gradients (6 atoms, 12×12×12 k-mesh): 29 s on 4 vCPUs (Intel Xeon).", "Together these used 5.9 vCPU-minutes."]}}